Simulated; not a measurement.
{"formula": "TiCrAs", "space_group": "P-62m", "property": "magnetic ordering temperature, exchange couplings and magnons", "method": {"name": "r²SCAN linear response, with a classical Monte Carlo", "program": "The DFT code and UppASD 6.0.2"}, "notes": ["The spins are turned slightly, with all the electrons free to relax, and the energy is mapped on E = −Σ J e·e over pairs of unit vectors, so a positive J favours parallel spins.", "The model leaves out anisotropy, which can hold a collinear order against a small gain.", "The Curie–Weiss temperature is much rougher than an ordering temperature, and can have the wrong sign where couplings compete.", "A coupling's neighbours are the number of such pairs that an atom of its first site has, on average.", "The remaining notes are on the crystal's structure and ground state.", "r²SCAN puts the magnetic metals Cr, Fe and Co too low in energy beside many of their compounds, so one that has been made can seem unstable, most of all where that element is among its competing phases.", "r²SCAN can give a metal moments that are too large, or that the real one lacks, and can choose the wrong order.", "r²SCAN's large moments on Cr made several metals' volumes over 5% too large in our tests."], "caution": "Some of these results are doubtful; see the notes after them.", "values": {"curie_temperature_K": null, "mean_field_temperature_K": null, "curie_weiss_temperature_K": 278, "model_keeps_the_order": false, "magnon_bandwidth_meV": null, "mean_spins_with_what_they_induce_μB": {"Cr": 2.09}, "chief_couplings": [{"pair": "Cr–Cr", "distance_Å": 2.79, "neighbours": 2, "J_meV": -77.1}, {"pair": "Cr–Cr", "distance_Å": 3.68, "neighbours": 2, "J_meV": 74.3}, {"pair": "Cr–Cr", "distance_Å": 4.31, "neighbours": 4, "J_meV": 6.6}, {"pair": "Cr–Cr", "distance_Å": 4.62, "neighbours": 4, "J_meV": -13.4}, {"pair": "Cr–Cr", "distance_Å": 5.67, "neighbours": 8, "J_meV": 9.7}, {"pair": "Cr–Cr", "distance_Å": 7.07, "neighbours": 4, "J_meV": 6.4}, {"pair": "Cr–Cr", "distance_Å": 7.88, "neighbours": 4, "J_meV": -7.3}]}, "structure": {"cell": {"a": 6.491, "c": 3.683}, "sites": [["Ti", "3f", 0.415, 0, 0], ["Cr", "3g", 0.7517, 0, 0.5], ["As", "1a", 0, 0, 0], ["As", "2d", "1/3", "2/3", 0.5]], "relaxed_in": "r²SCAN", "starting_structure": "a calculated one from the Materials Project"}, "ground_state": {"method": "r²SCAN", "program": "dft", "energy_above_hull_meV_per_atom": 82, "magnetic_order": "ferrimagnetic"}, "notes_on_the_results": {"notes": ["In this calculation it is a metal. The moment on Ti (0.54 μB) counts as induced, and not as a spin. Induced moments are by Hirshfeld's partitioning.", "All of one atom's couplings add up to: Cr +71.8 meV. The model fades them out between 12 and 24 Å, and each sum is of the faded ones, though the chief couplings are given whole.", "Cooled in UppASD, the model ends in a spiral with a period of about 4.9 Å, 120 meV per spin below this order. That gain is 76.6% of the cooled state's energy. In that state the Cr–Cr pairs at 2.79 Å that are parallel in this order have a mean cosine of −0.50, and the Cr–Cr pairs at 4.62 Å that are parallel in this order have a mean cosine of −0.50.", "In a classical Monte Carlo (UppASD) the cooled state orders at 539 K, against 1190 K in mean field. Since that state isn't the collinear order that was calculated, neither of its temperatures is given as a value. Couplings from small turns may not hold so far from the calculated order, so they suggest only that turning some spins would lower it.", "The response is on a k-mesh of 896 points, with a smearing of 0.1 eV.", "A metal's distant couplings converge slowly. In our test on 142 metals of up to 16 atoms, by the force theorem, a k-mesh 1.5 times as fine, with the couplings faded out by 36 Å, changed the mean-field temperature by a median 1%. It changed those stiffnesses and magnon speeds that we would give as values by a median 3%, and one in ten by over 14%, and it reversed the order's stability against small turns in 9 of the metals."]}, "run_times": {"this_property": ["r²SCAN single point (9 atoms, 200 k-points, spin-polarised, light settings): 22 s on 4 vCPUs (AMD EPYC).", "r²SCAN single point with exchange couplings (9 atoms, 896 k-points, spin-polarised): 14 min on 16 vCPUs (Intel Xeon).", "UppASD, classical Heisenberg Monte Carlo temperature scan with the model's ground state (3 spins and 1,929 couplings per cell, supercells of some thousands of spins): 5.3 min on 4 vCPUs (AMD EPYC).", "Together these used 4.2 vCPU-hours."]}}